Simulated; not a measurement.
{"property": "binding of a point defect to a dislocation", "host": "Si", "host_structure": "diamond-cubic", "dislocation": "90° Shockley partial", "burgers_vector": "1/6⟨112⟩, 2.22 Å long", "line": "⟨110⟩", "glide_plane": "{111}", "form": "glide set, with the single-period reconstruction, which in r²SCAN lies 0.06 eV/Å above the lowest form found", "defect": "Bi in place of Si", "series": ["Substitutes for Si, and its vacancy, at the 90° Shockley partial (single period) in Si, by defect", "Bi in place of Si at the dislocations of Si, by dislocation", "Substitutional Bi at the 90° Shockley partial (single period) in diamond-cubic elements, by host"], "definition": "The defect's energy in the perfect crystal less that at its best place found at the core, each over the same cell without it, so that a positive value means attraction. The defect is defined by the atoms added and removed, and may take any shape. The main value has the Fermi level at the middle of each method's own gap, and on each side the charge that HSE06 makes stable there, among those found. The cores' own bands keep their filling.", "cell": "A periodic cell of 576 atoms, 15.4 Å long along the line, has two straight dislocations of opposite sign, joined by a ribbon of intrinsic stacking fault. Each lies 19 Å from the nearest other, and the cell was strained to cancel its mean stress, except along the line. One dislocation takes the defect.", "method": "Plane-wave PAW DFT in our DFT code, at 0 K, with no vibrations or spin–orbit coupling. Every run has a cutoff of 330 eV (the middle of its fade, and below the program's default for many elements) and Gaussian smearing of 0.01 eV. r²SCAN relaxed the structures, at its own lattice. The values in HSE06 and a dielectric-dependent r²SCAN hybrid (8.5% exact exchange, which is 1/ε∞ in r²SCAN) are single points on those. Each supercell's energy follows our DFT code's search for lower electronic states, magnetic ones included. The reference is a perfect supercell of 576 atoms with the same length along the line. Forces are under 0.02 eV/Å, at the k-point (¼, ¼, ¼). Charged cells have Kumagai and Oba's correction, with r²SCAN's static permittivity (a mean of 11.7), and the two cells are aligned by the potential at the atoms farthest from the cores. A charge counts only where our own test finds its carriers bound to the defect, and not spread through the cell or along a core. A carrier that only a hybrid's own relaxation would trap is missed.", "search": "At the core the learned potential PET-MAD made 64 relaxations, from unlike sites and from random leaps. At each charge of the main search another learned potential relaxed 44 starts. DFT relaxed 18 structures: the lowest of those and some sites picked for their strain or bonding, and at other charges its own lowest and some with a bond opened. The perfect crystal was searched likewise, with 3 in DFT.", "known_errors": "This kind of calculation missed its small check against measurements. In Si, r²SCAN binds neutral O 44% and neutral B 90% more strongly than measured, and neutral Au 53% more weakly, though measurements average over sites. A weaker check of sites, mostly against images of nitride alloys, passed with 9 of 10: in eight cases in GaN, AlN and diamond (four from one experiment) r²SCAN puts the solute on the observed side of the core, as its size alone would, and in GaN it picks the dislocation that gathers more Al, but not the one that gathers more Mg. Binding energies in other hosts, and the charge levels, are unchecked. In 15 repeats, a cell with 1.8 times the atoms changed r²SCAN's binding by 0.025 eV (3%) on average, and by up to 0.08 eV (20%) for a charged dopant in GaAs. In 5, a longer line changed it by 0.016 eV (1%) on average. In 29 random cases, two searches from different seeds, one twice as wide and neither with exchanges of atoms, gave main values within 0.05 eV in 25. For a vacancy and an interstitial in SiC they differed by 0.6 and 0.7 eV (19 and 66%). In 6 cases the energy at some charge differed by over 0.1 eV, so the other charges and the levels are less sure. On 67 bindings in 14 semiconductors, r²SCAN in VASP differed by 0.024 eV (2%) on average, and at most by 0.18 eV (43%), for Cu in InP. That leaves out five in which VASP ended in another spin state, and those in which it gave no value. In 58 tests of r²SCAN, PBEsol and RPBE on small cells, these settings gave forces within 0.5% of those at 600 eV with the default cores.", "charge": {"at_the_core": 1, "in_the_perfect_crystal": 1}, "binding_energy_eV": {"r²SCAN": 0.48, "HSE06": 0.45, "dielectric-dependent r²SCAN hybrid": 0.47}, "agreement": "All find attraction. They span 0.03 eV, or 6% of their mean size.", "by_charge": {"+1": {"r²SCAN at the core": "4 Si at 2.64–2.72 Å, 0.0 μB", "r²SCAN in the perfect crystal": "4 Si at 2.62 Å, 0.0 μB", "binding_eV": {"r²SCAN": 0.48, "HSE06": 0.45}}, "0": {"r²SCAN at the core": "4 Si at 2.61–2.81 Å, 1.0 μB", "r²SCAN in the perfect crystal": "leaves electrons in a band"}, "−1": {"r²SCAN at the core": "4 Si at 2.61–2.83 Å, 0.0 μB", "r²SCAN in the perfect crystal": "leaves electrons in a band"}, "−3": {"r²SCAN at the core": "leaves electrons in a band", "r²SCAN in the perfect crystal": "not calculated"}}, "charge_levels": {"about": "Transitions between the charges that count, in eV above the perfect crystal's valence edge, so with no shallow, hydrogen-like ones. HSE06 has only the charges that r²SCAN makes stable in or near its gap, at the core or in the crystal. The core's are given only within the window in which the clean core stays neutral, as judged by the clean array's bands and by opening a bond to trap two carriers.", "r²SCAN": {"crystal's_gap": 0.77, "in_the_perfect_crystal": "none found", "window": [0.08, 0.59], "at_the_core": {"+1/0": 0.55}, "binding_eV_with_the_Fermi_level_at_the_window's_ends": [0.48, 0.52]}, "HSE06": {"crystal's_gap": 1.15, "in_the_perfect_crystal": "none found", "window": [0.1, 0.98], "at_the_core": {"+1/0": 0.85, "0/−1": 0.9}, "binding_eV_with_the_Fermi_level_at_the_window's_ends": [0.45, 0.66]}}, "by_place": {"about": "r²SCAN's binding at each unlike place that it relaxed, with the charge +1 there and in the perfect crystal.", "columns": ["x from the core's middle (Å)", "y", "the clean site's volume (% over the crystal's)", "nearest atoms", "binding (eV)"], "rows": [[0.6, 3.4, 6.3, "4 Si at 2.64–2.72 Å", 0.48], [-1.6, 2.7, 5.6, "4 Si at 2.64–2.71 Å", 0.36], [1.9, 2.7, 4.8, "4 Si at 2.64–2.69 Å", 0.31], [-2.1, 0.4, 1.1, "4 Si at 2.59–2.70 Å", 0.23], [1.2, -0.5, -1.2, "4 Si at 2.59–2.73 Å", 0.23], [-8.3, 9.9, 0.0, "4 Si at 2.62–2.63 Å", 0.0, "between the dislocations"], [-0.5, -3.7, -6.1, "4 Si at 2.57–2.62 Å", -0.32]]}, "structures_in_r²SCAN": {"about": "Of the main states. Atoms are given in Å from the guest, with z along the line, and at the core y normal to {111}. The crystal's nearest neighbours are 2.36 Å apart. A Löwdin charge depends on its basis, and suits only a comparison of the two places.", "clean_core": {"period_ang": 3.85, "in_7.70_ang_of_line": {"rings_of_3_4_5_or_7_atoms": {"5": 2, "7": 6}, "atoms_without_their_four_usual_neighbours": {}}, "shortest_and_longest_bonds_ang": {"Si–Si": [2.31, 2.45]}, "least_and_greatest_bond_angle_deg": [97, 134]}, "at_the_core": {"ang_from_the_core's_middle": 3.5, "side": "away from the extra half-plane (stretched)", "clean_site's_Voronoi_volume_percent_over_the_crystal's": 6.3, "clean_site's_neighbours": {"Si": 4}, "electron's_potential_energy_at_the_clean_site_over_the_far_atoms'_eV": -0.33, "nearest_atoms": "4 Si at 2.64–2.72 Å", "ang_off_its_site": 0.05, "host_atoms_that_moved_over_0.3_bonds": 0, "Lowdin_charge_e": 0.29, "moment_added_to_the_cell_muB": 0.0, "charge_correction_eV": 0.06, "atoms": ["Bi 0.00 0.00 0.00", "Si 1.39 -0.78 -2.10", "Si 0.02 2.69 -0.06", "Si 1.42 -0.78 2.16", "Si -2.59 -0.79 -0.23", "Si 1.67 -3.09 -1.58", "Si 0.03 0.03 3.87", "Si -3.49 0.13 1.76", "Si 0.03 0.02 -3.92", "Si -1.13 3.32 1.90", "Si 0.64 -3.95 0.44", "Si 3.54 0.17 -1.94", "Si -1.12 3.32 -2.03", "Si 3.56 0.18 1.95", "Si 2.30 3.36 -0.05", "Si -3.49 0.14 -2.18", "Si -2.70 -3.12 -0.54", "Si 1.67 -3.12 2.34"]}, "in_the_perfect_crystal": {"nearest_atoms": "4 Si at 2.62 Å", "ang_off_its_site": 0.0, "host_atoms_that_moved_over_0.3_bonds": 0, "Lowdin_charge_e": 0.31, "moment_added_to_the_cell_muB": 0.0, "charge_correction_eV": 0.07, "atoms": ["Bi 0.00 0.00 0.00", "Si 1.24 -0.88 -2.14", "Si 1.24 -0.88 2.14", "Si -2.47 -0.88 0.00", "Si 0.00 2.62 0.00", "Si -0.01 0.01 -3.91", "Si -0.01 0.01 3.91", "Si -3.39 0.01 -1.97", "Si -3.39 0.01 1.97", "Si -2.25 -3.21 0.00", "Si -1.13 3.19 -1.97", "Si -1.13 3.19 1.97", "Si 3.40 0.01 -1.95", "Si 1.13 -3.21 -1.95", "Si 2.27 3.19 0.00", "Si 3.40 0.01 1.95", "Si 1.13 -3.21 1.95"]}}, "run_times": ["r²SCAN relaxation of the host alone in the dipole's cell, with a search for lower electronic states, in our DFT code (576 atoms): 340 s on 32 vCPUs (AMD EPYC).", "a search of a defect's sites and shapes, with the learned potential PET-MAD, 2 runs (576 atoms): 160 to 252 s each on 16 vCPUs (AMD EPYC).", "r²SCAN relaxation of the defect in the dipole's cell, with a search for lower electronic states, in our DFT code, 18 runs (576 atoms): 27 to 149 s each on one H100.", "relaxations with a learned potential, and not DFT, 7 runs (576 atoms): 2 to 11 s each on one shared H100.", "HSE06 single point of the defect in the dipole's cell, with a search for lower electronic states, in our DFT code, 3 runs (576 atoms): 47 to 51 s each on one H100.", "HSE06 single point of the host alone in the dipole's cell, with a search for lower electronic states, in our DFT code (576 atoms): 47 s on one H200.", "r²SCAN relaxation of carriers that the clean core traps, in the dipole's cell, with a search for lower electronic states, in our DFT code, 2 runs (576 atoms): 328 to 1,663 s each on 32 vCPUs (AMD EPYC).", "dielectric-dependent r²SCAN hybrid single point of the defect in the dipole's cell, with a search for lower electronic states, in our DFT code (576 atoms): 63 s on one H100.", "dielectric-dependent r²SCAN hybrid single point of the host alone in the dipole's cell, with a search for lower electronic states, in our DFT code (576 atoms): 59 s on one H200.", "r²SCAN relaxation of the host alone in the perfect supercell, with a search for lower electronic states, in our DFT code (576 atoms): 321 s on 32 vCPUs (AMD EPYC).", "r²SCAN relaxation of the defect in the perfect supercell, with a search for lower electronic states, in our DFT code, 3 runs (576 atoms): 30 to 76 s each on one H100.", "HSE06 single point of the defect in the perfect supercell, with a search for lower electronic states, in our DFT code (576 atoms): 53 s on one H100.", "HSE06 single point of the host alone in the perfect supercell, with a search for lower electronic states, in our DFT code (576 atoms): 47 s on one H100.", "dielectric-dependent r²SCAN hybrid single point of the defect in the perfect supercell, with a search for lower electronic states, in our DFT code (576 atoms): 66 s on one H100.", "dielectric-dependent r²SCAN hybrid single point of the host alone in the perfect supercell, with a search for lower electronic states, in our DFT code (576 atoms): 56 s on one H200."]}